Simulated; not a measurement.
{"formula": "Rb2SnAs2", "space_group": "Ibam", "property": "spin–orbit splittings at the band edges", "method": {"name": "r²SCAN with spin–orbit coupling", "program": "dft", "known_error": "In our tests on 11 semiconductors with no atom heavier than tellurium, r²SCAN's split-off energies were typically 5% under the measured ones (in Carrier and Wei, arXiv:cond-mat/0403409), while its gaps are usually too narrow, and its spin splittings have had only one test against measurement (Sakano et al., arXiv:1205.3005)."}, "notes": ["The bands, and so the gap, were made self-consistent with spin–orbit coupling, with no atom moved.", "The crystal has an inversion, which with time reversal keeps every level twofold, so no band's spins are split.", "Coordinates of k are in the reciprocal axes of the conventional cell.", "The remaining notes are on the crystal's structure and ground state.", "The gap in r²SCAN+rVV10 is typically 20 to 30% too narrow, by our tests."], "structure": {"cell": {"a": 7.422, "b": 14.014, "c": 6.904}, "sites": [["Rb", "8j", 0.1599, 0.3548, 0], ["Sn", "4a", 0, 0, 0.25], ["As", "8j", 0.1826, 0.104, 0]], "relaxed_in": "r²SCAN+rVV10", "starting_structure": "a measured one from the Crystallography Open Database"}, "values": {"r²SCAN_gap_without_the_coupling_eV": 1.27, "r²SCAN_gap_with_the_coupling_eV": 1.28, "valence_top_at": "near k = (0.02, 0.97, 0)", "conduction_bottom_at": "Γ", "valence_spin_splitting_meV": 0, "valence_spin_splitting_coefficient_α_eV_Å": 0, "conduction_spin_splitting_meV": 0, "conduction_spin_splitting_coefficient_α_eV_Å": 0}, "ground_state": {"method": "r²SCAN+rVV10", "program": "dft", "energy_above_hull_meV_per_atom": 0, "magnetic_order": "none"}, "notes_on_the_results": {"notes": ["Without the coupling, neither edge is a threefold level that lies clear of the other bands, so no split-off energy is given."]}, "run_times": {"this_property": ["r²SCAN single point, 2 runs (10 atoms): 9 s (32 k-points) and 14 s (135 k-points) on 4 vCPUs (AMD EPYC).", "r²SCAN single point with band energies (10 atoms, 32 k-points, bands at 61 k-points): 9 s on 16 vCPUs (AMD EPYC).", "r²SCAN single point with band energies, 2 runs (10 atoms, 32 k-points): 10 s (bands at 11 k-points) and 17 s (bands at 23 k-points) on 4 vCPUs (AMD EPYC).", "r²SCAN+SOC single point with band energies (10 atoms, 32 k-points, with a search for the band edges over many further k-points): 14 s on 16 vCPUs (AMD EPYC).", "Together these used 9.5 vCPU-minutes."]}}